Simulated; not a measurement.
{"material": "bilayer V₂CS₂", "family": "van der Waals bilayers", "design": {"layer": "V2CS2"}, "joint": "bilayer V₂CS₂", "method": "Two layers in vacuum, at 0 K, with their atoms and lattice relaxed in r²SCAN+rVV10 (PAW, 500 eV, and 700 eV for the lattice). They are also pressed up to 1.2 Å closer and relaxed again, and the lower minimum is kept. Stiffnesses are those between the layers' centres of mass, with each plane of atoms free to move as a whole, and that for shear is the mean of two directions. The parted layers keep the joint's lattice. Where a crystal has two unlike gaps that alternate, only one is calculated. Band gaps are found on a k-mesh, where any spin–orbit shift is r²SCAN's, and any shift to HSE06 is interpolated from a mesh that may be coarser. Energies and forces have no spin–orbit coupling or dipole correction. No other stacking, magnetic order or charge-density wave is sought.", "check_against_measurements": {"summary": "Against the shear modes of few-layer graphene, hBN and 18 stacks of chalcogenides, measured by Raman scattering or pump and probe, the mean shear stiffness was 38% off in a change between two of them, and it met the check's bar only without Bi₂Te₃ (Zhao et al., 2014), which had been set aside beforehand. It was too low in every case, and by 26 to 62% in the tellurides, among them MnBi₂Te₄ (Bartram et al., 2022), the only magnet or ternary, and one crystal's softer direction was threefold off (Froehlicher et al., 2017). Against breathing modes the normal stiffness was too low in 17 of 20 crystals, and most of its error is from Bi₂Te₃ and MnBi₂Te₄, whose measurements others contradict. The gap was 0.15 Å wider on average than 26 bulk crystals' (Crystallography Open Database), or 0.08 Å without the four whose outermost atoms are pnictogens. The work of separation missed its bar, and at 0.19 J/m² off in a change did no better than predicting none.", "properties": {"shear stiffness": {"bar": "met", "least_change_taken_as_resolved": "40%"}, "normal stiffness": {"bar": "missed, with an error in a change of 76% on all 20 crystals, against a bar of 28%, and 104% for predicting no change", "least_change_taken_as_resolved": "80%"}, "gap between the layers": {"bar": "missed, with an error in a change of 0.33 Å, against a bar of 0.15, and 0.64 for predicting no change", "least_change_taken_as_resolved": "0.35 Å"}}, "failed": {"work of separation": "an error in a change of 0.19 J/m², against a bar of 0.10 and 0.19 for predicting no change"}}, "start": "The layers began as they lie in a library's structure of the crystal, which a learned potential had relaxed. The library doesn't list that structure as measured. Their gap began at 3.41 Å. Once relaxed, they were pressed 1.2 Å closer and relaxed again, which led to the same energy, within 0.002 J/m².", "spins": "The spins began parallel. The cell's moment is 0.00 μB.", "k_mesh": [20, 20], "values": {"normal_stiffness_GPa_per_nm": 78.6, "breathing_mode_per_cm": 34.7, "breathing_mode_share_of_rigid_motion": 1.0, "shear_stiffness_GPa_per_nm": 24.5, "shear_modes_per_cm": [19.4, 19.4], "gap_between_outermost_nuclei_angstrom": 3.128, "nearest_atoms": "S–S", "nearest_distance_angstrom": 3.59, "work_of_separation_J_per_m2": 0.404, "rigid_pull_angstrom_and_J_per_m2": [[-0.3575, 0.0768], [-0.1775, 0.0157], [0.0025, 0.0], [0.1825, 0.0113], [0.3625, 0.0371], [0.5425, 0.0694], [0.7225, 0.1033], [0.9025, 0.1361], [1.0825, 0.1664]], "one_layer_as_it_lies_in_the_joint": {"method": "r²SCAN+rVV10 without spin–orbit coupling", "band_gap_eV": 0}, "bilayer": {"method": "r²SCAN+rVV10 without spin–orbit coupling", "band_gap_eV": 0}}, "structure_before_relaxing": {"lattice_angstrom": [[3.0669, 0.0, 0.0], [-1.5334, 2.656, 0.0], [0.0, 0.0, 29.16]], "symbols": ["V", "V", "C", "S", "S", "V", "V", "C", "S", "S"], "positions_angstrom": [[1.533, 0.885, 9.107], [0.0, 1.771, 11.316], [0.0, 0.0, 10.212], [0.0, 1.771, 7.549], [1.533, 0.885, 12.875], [1.533, 0.885, 17.844], [0.0, 1.771, 20.053], [0.0, 0.0, 18.948], [0.0, 1.771, 16.285], [1.533, 0.885, 21.611]], "layer": [0, 0, 0, 0, 0, 1, 1, 1, 1, 1]}, "structure": {"lattice_angstrom": [[3.0507, 0.0, 0.0], [-1.5254, 2.642, 0.0], [0.0, 0.0, 29.16]], "symbols": ["V", "V", "C", "S", "S", "V", "V", "C", "S", "S"], "positions_angstrom": [[1.525, 0.881, 9.279], [0.0, 1.761, 11.453], [0.0, 0.0, 10.366], [0.0, 1.761, 7.717], [1.525, 0.881, 13.015], [1.525, 0.881, 17.705], [0.0, 1.761, 19.878], [0.0, 0.0, 18.792], [0.0, 1.761, 16.143], [1.525, 0.881, 21.44]], "layer": [0, 0, 0, 0, 0, 1, 1, 1, 1, 1]}, "run_times": ["r²SCAN+rVV10 relaxation of the lattice in the DFT code, 2 runs (10 atoms): 94 to 175 s each on 16 vCPUs (Intel Xeon).", "r²SCAN+rVV10 relaxation, 3 runs (5 to 10 atoms): 9 to 17 s each on 16 vCPUs (AMD EPYC, Intel Xeon).", "r²SCAN+rVV10 single points, 35 runs (10 atoms): 13 to 128 s each on 16 vCPUs (AMD EPYC, Intel Xeon).", "r²SCAN+rVV10 band edges, 2 runs (5 to 10 atoms): 11 to 14 s each on 16 vCPUs (AMD EPYC)."]}